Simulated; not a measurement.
{"formula": "NbV3(PO4)6", "space_group": "P1", "property": "band gap", "method": {"name": "HSE06, without phonons or spin–orbit coupling", "program": "dft", "known_error": "In our tests on seven magnetic oxides of Ti or V, HSE06's gap was 0.9 to 2.2 eV wider than the measured one."}, "notes": ["HSE06 can hold up moments and open a false gap in a compound that is really a metal, as many with one d electron or a mixed valence are.", "Coordinates of k are in the reciprocal axes of the conventional cell.", "The remaining notes are on the crystal's structure and ground state.", "r²SCAN+U can choose the wrong magnetic order, or give one to a crystal that really has none.", "A U can give moments to a compound with one d electron that really has none, as it does the metal SrVO₃, and VO₂, whose ions really pair.", "With a U, an order of the d orbitals can distort a crystal far more than it really does."], "caution": "The crystal's structure or ground state is in some doubt; see the notes after the results.", "structure": {"cell": {"a": 8.431, "b": 8.467, "c": 8.698, "alpha": 118.77, "beta": 90.26, "gamma": 119.86}, "sites": [["Nb", "1a", 0, 0, 0], ["V", "1a", 0.2871, 0.5741, 0.8497], ["V", "1a", 0.5023, 0.0022, 0.504], ["V", "1a", 0.7819, 0.5666, 0.3439], ["P", "1a", 0.1068, 0.7711, 0.1716], ["P", "1a", 0.1768, 0.781, 0.6687], ["P", "1a", 0.4021, 0.5152, 0.1784], ["P", "1a", 0.6079, 0.4958, 0.6716], ["P", "1a", 0.6605, 0.0643, 0.1696], ["P", "1a", 0.8912, 0.0624, 0.6614], ["O", "1a", 0.0106, 0.6659, 0.4996], ["O", "1a", 0.08, 0.2655, 0.7061], ["O", "1a", 0.1037, 0.9426, 0.1526], ["O", "1a", 0.1394, 0.6296, 0.0002], ["O", "1a", 0.1577, 0.9382, 0.8425], ["O", "1a", 0.1769, 0.6101, 0.6837], ["O", "1a", 0.2063, 0.3116, 0.1403], ["O", "1a", 0.2712, 0.8998, 0.3478], ["O", "1a", 0.3688, 0.9276, 0.6501], ["O", "1a", 0.4001, 0.5419, 0.0197], ["O", "1a", 0.4396, 0.7124, 0.3612], ["O", "1a", 0.4425, 0.5223, 0.7123], ["O", "1a", 0.4846, 0.8854, 0.9974], ["O", "1a", 0.5521, 0.2769, 0.6412], ["O", "1a", 0.5562, 0.474, 0.198], ["O", "1a", 0.6251, 0.0598, 0.341], ["O", "1a", 0.6387, 0.4961, 0.5018], ["O", "1a", 0.7254, 0.0932, 0.6458], ["O", "1a", 0.7275, 0.2827, 0.2019], ["O", "1a", 0.7914, 0.6783, 0.8405], ["O", "1a", 0.8294, 0.0369, 0.1398], ["O", "1a", 0.8486, 0.8641, 0.4802], ["O", "1a", 0.8898, 0.0292, 0.8216], ["O", "1a", 0.9148, 0.6223, 0.1797]], "relaxed_in": "r²SCAN+U (U = 1 eV on V)", "starting_structure": "a calculated one from the Materials Project"}, "values": {"band_gap_eV": 2.08, "gap_type": "direct", "valence_top_at": "zone-boundary point k = (0.5, 0, −0.5)", "conduction_bottom_at": "zone-boundary point k = (0.5, 0, −0.5)", "least_direct_gap_eV": 2.08, "sizes_of_the_largest_moments_within_atomic_spheres_μB": {"V": 0.79}}, "ground_state": {"method": "r²SCAN+U", "program": "dft", "energy_above_hull_meV_per_atom": 14, "band_gap_eV": 0.74, "magnetic_order": "ferromagnetic", "kind_of_order_is_decided_in_this_method": false}, "notes_on_the_results": {"notes": ["Both edges belong to the majority spin.", "The conduction bands are as low at a point near k = (0.19, 0.11, −0.49), to within 0.01 eV.", "The remaining notes are on the crystal's structure and ground state.", "The crystal's relaxation began in space group R3 with 34 atoms in the primitive cell, and didn't keep that symmetry.", "The magnetic order is undecided, since the lowest states are too close to rank with confidence.", "The gap depends on the order: in r²SCAN+U and on the same k-points, another state, with opposed spins and no net moment, has a gap that is 0.06 eV wider."]}, "run_times": {"this_property": ["HSE06 single point with band energies (34 atoms, 3×3×3 k-mesh, bands at 9 k-points, spin-polarised): 2.9 min on 32 vCPUs (AMD EPYC)."]}}